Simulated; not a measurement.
{"formula": "Ca2B6O11", "space_group": "P2_1/c", "property": "point defect", "of": {"defect": "F on O's site", "site": ["O", "4e", 0.0709, 0.1988, 0.1543]}, "method": {"name": "r²SCAN supercell at one k-point, searched from several starting structures in PBEsol, corrected for its size, and set against HSE06's band edges", "program": "VASP 6.6.1, with our DFT code for the band edges and the permittivity, and pydefect 0.10.1 for the correction"}, "notes": ["The remaining notes are on the crystal's structure and ground state.", "The gap in r²SCAN is typically 20 to 30% too narrow, by our tests."], "caution": "Some of these results are doubtful; see the notes after them.", "structure": {"cell": {"a": 8.568, "b": 10.724, "c": 8.631, "beta": 111.31}, "sites": [["Ca", "4e", 0.0251, 0.0085, 0.2814], ["Ca", "4e", 0.4157, 0.1615, 0.6406], ["B", "4e", 0.0092, 0.2495, 0.9881], ["B", "4e", 0.196, 0.237, 0.3073], ["B", "4e", 0.24, 0.6157, 0.6212], ["B", "4e", 0.2852, 0.6554, 0.1006], ["B", "4e", 0.287, 0.0635, 0.9599], ["B", "4e", 0.4163, 0.08, 0.267], ["O", "4e", 0.0709, 0.1988, 0.1543], ["O", "4e", 0.0803, 0.6527, 0.6261], ["O", "4e", 0.1142, 0.6351, 0.0287], ["O", "4e", 0.1437, 0.195, 0.4448], ["O", "4e", 0.2199, 0.5506, 0.463], ["O", "4e", 0.2239, 0.1241, 0.8075], ["O", "4e", 0.326, 0.5352, 0.7647], ["O", "4e", 0.3458, 0.7264, 0.6376], ["O", "4e", 0.362, 0.1803, 0.3462], ["O", "4e", 0.3983, 0.5582, 0.1378], ["O", "4e", 0.3997, 0.1189, 0.0959]], "relaxed_in": "r²SCAN", "starting_structure": "a calculated one from the Materials Project"}, "values": {"host_band_gap_eV": 7.52, "stable_charges": [1, -1], "transition_levels": [{"charges": "+1/-1", "above_valence_band_eV": 5.27, "below_conduction_band_eV": 2.25}], "formation_energy_with_fermi_level_at_valence_band_top_eV": {"+1": -2.82, "0": 3.09, "-1": 7.72}, "formation_energy_with_fermi_level_in_mid_gap_eV": 0.94, "growth_for_these_energies": {"favours_the_defect": "most", "chemical_potentials_from_elements_at_0_K_eV": {"F": -4.62, "O": -4.2}, "in_equilibrium_with": ["solid CaB₄O₇ from the Materials Project", "solid B₆O from the Materials Project", "solid CaF₂ from the Materials Project"]}}, "ground_state": {"method": "r²SCAN", "program": "our DFT code", "energy_above_hull_meV_per_atom": 0, "magnetic_order": "none"}, "notes_on_the_results": {"notes": ["Charges from +1 to −1 were calculated, in a supercell of 76 atoms whose images lie 8.6 Å apart. There, at one mean-value k-point, away from Γ, VASP relaxed 14 defect structures with PBEsol, and then, with r²SCAN, the best at each charge that the defect held. A relaxation stops, often at its first step in the second functional, once it is predicted to gain under 4 meV more in the first or 8 meV in the second, and that gain is counted. One that runs out of steps may have up to 50 meV left. The size correction (after Kumagai and Oba) uses a static permittivity of 6.6 to 7.3 by axis. Of three sites it is on the one that is lowest at a charge of +1, by 0.24 and 0.54 eV in PBEsol. Its other charges were started only there, and on another site its levels may differ. Of the eleven sites that O has, only three were calculated.", "Aligned by the mean electrostatic potential, HSE06's valence-band top lies 0.86 eV below r²SCAN's, and its conduction-band bottom 0.35 eV above r²SCAN's, whose gap is 6.31 eV with the supercell's settings. Unless it is said below, a deep level stays put while those edges move, so its depth changes by that edge's shift.", "The level (+1/−1) takes more than one electron at once (negative U), and there the charge 0 lies 0.64 eV higher.", "At a charge of +1, it has 1 B at 1.47 Å, where O had 2 B at 1.43 Å (of which 1 B is now 2.08 Å away). At a charge of −1, it has 1 B at 1.46 Å, where O had 2 B at 1.43 Å (of which 2 B are now 3.92 to 4.02 Å away), and lies 3.5 Å off the site, and one Ca atom has moved 0.9 Å off its site.", "F₂ and O₂ are taken as no richer than at 1000 K and 1 bar, and all else is at 0 K. With the Fermi level less than 2.82 eV above the valence-band top its energy is below zero, so it would form until it had pushed the Fermi level back.", "At a charge of −1 it has moved so far that it is really an interstitial beside a vacancy. Only the nearest neighbours are listed, so longer bonds may be left out. HSE06 often makes so wide a gap too narrow, by a few tenths of an eV or, in the widest, by over 2 eV, so levels may lie further from one edge or both than is given, and one just inside the true gap may be missed. The edges' error also passes into the formation energies of charged states, and of those with a shallow or localised carrier."], "on_the_method": {"known_error": "Twenty donors' levels were 0.15 eV from measured ones on average, but the seven deeper than 0.1 eV were 0.4 off and the worst 1.4; formation energies were 0.5 eV off for Schottky and Frenkel pairs, nearly all in halides, and a like calculation of neutral oxygen vacancies was 0.8 eV off."}}, "run_times": {"this_property": ["Our DFT code, r²SCAN single point (76 atoms, 16 k-points): 23 s on 16 vCPUs (Intel Xeon).", "Our DFT code, HSE06 single point (76 atoms, 8 k-points): 2.4 min on 32 vCPUs (Intel Xeon).", "Our DFT code, r²SCAN single point with band energies (76 atoms, 36 k-points, bands at 4 k-points): 23 s on 16 vCPUs (Intel Xeon).", "Our DFT code, r²SCAN DFPT Γ-point phonons, permittivity and Born charges with their ground state (76 atoms, 16 k-points, further k-points of its own for the field's response): 12 min on 16 vCPUs (Intel Xeon).", "pydefect, finite-size charge corrections, 13 runs: 1 to 3 s each on 4 vCPUs (AMD EPYC), summing to 30 s.", "Its runs, timed or not, include those on the perfect crystal, and any on an element, but not those behind its hull of competing phases."]}}